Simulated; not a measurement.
{"formula": "Sr2Au3InGe4", "space_group": "P-4m2", "property": "surface energy and work function", "of": {"face": "(0 0 1)", "terminations": ["half a plane of Sr, with Au at 1.25 Å beneath it as cut", "half a plane of Sr, with Ge at 1.28 Å beneath it as cut"]}, "method": {"name": "r²SCAN on a slab", "program": "dft", "known_error": "In our r²SCAN tests, work functions were 0.2 eV too low on average and up to 0.7 (37 faces of 16 crystals), and five elements' mean surface energies within 21% of measurement; compounds' are untested."}, "notes": ["The surface stress is rough: in our test on one face of a metal, it went from 0.8 to 1.9 N/m with the mesh and the thickness.", "The cut leaves half of one plane on each side, and a face that ends in a whole plane can have very different values.", "The cut breaks 20.1 Sr–Ge (3.40 to 3.48 Å), 15.1 Sr–Au (3.39 to 3.66 Å), 5.0 Au–Ge (2.53 Å) and 5.0 Sr–In (3.66 Å) bonds per nm², for the two new faces together.", "The slab's two sides differ, so its energy and stress are their means, and any pair of numbers is in the order of the terminations.", "The slab is bare and stoichiometric. A learned potential (PET-OMat) chose its cut and starting positions, from which r²SCAN relaxed it, with its middle held. A reconstruction may have been missed, and no other thickness was tried.", "The values leave out spin–orbit coupling."], "values": {"mean_surface_energy_J_per_m2": 1.02, "work_function_eV": [2.02, 2.63], "mean_tensile_surface_stress_averaged_over_directions_N_per_m": 0.0, "outer_atoms_move_out_from_slab_middle_A": [{"Sr": -0.34}, {"Sr": -0.42}]}, "structure": {"cell": {"a": 4.461, "c": 11.123}, "sites": [["Sr", "2g", 0, 0.5, 0.2604], ["Au", "1a", 0, 0, 0], ["Au", "2g", 0, 0.5, 0.6274], ["In", "1b", 0.5, 0.5, 0], ["Ge", "1c", 0.5, 0.5, 0.5], ["Ge", "1d", 0, 0, 0.5], ["Ge", "2g", 0, 0.5, 0.8547]], "relaxed_in": "r²SCAN", "starting_structure": "a calculated one from the Alexandria database", "slab": {"atoms": 20, "thickness_A": 11.1, "surface_cell": {"a": 6.31, "b": 6.31, "gamma": 90.0}}}, "ground_state": {"method": "r²SCAN", "program": "dft", "energy_above_hull_meV_per_atom": 29, "magnetic_order": "none"}, "notes_on_the_results": {"notes": ["Another cut of this face gives 1.1 J/m², as the mean of its two sides.", "Another cut of this face gives 1.05 J/m², as the mean of its two sides.", "Another cut of this face gives 1.07 J/m²."]}, "run_times": {"this_property": ["The learned potential PET-OMat, first guess at the structure, which DFT may not use (10 atoms): 9 s on 4 vCPUs (AMD EPYC).", "The learned potential PET-OMat, screening and relaxations of candidate slabs, 3 runs (at most 112 atoms): from 31 s (1 face) to 3.2 min (13 faces) on 16 vCPUs, summing to 4.4 min.", "r²SCAN relaxation in a fixed cell, 6 runs (cell with vacuum): from 24 s (10 atoms, 81 k-points, 5 steps) to 2.7 min (40 atoms, 18 k-points, 6 steps) on 16 vCPUs (Intel Xeon), summing to 8.0 min.", "r²SCAN single point, 9 runs: from 12 s (10 atoms, 1,014 k-points) to 2.1 min (10 atoms, 1,080 k-points) on 16 vCPUs, summing to 8.8 min.", "r²SCAN single point (10 atoms, 169 k-points, cell with vacuum): 76 s on 4 vCPUs (Intel Xeon).", "Together these used 5.7 vCPU-hours.", "These runs were for 6 cuts of its faces together."]}}